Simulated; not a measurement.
{"formula": "VAs", "space_group": "P-6m2", "property": "relaxed structure and formation energy", "method": {"name": "r²SCAN", "program": "dft", "known_error": "On compounds other than oxides and halides in our tests, it missed measured formation enthalpies by 0.06 eV per atom and volumes by 1.6% on average. Its competing phases and elements may have used any of our builds. Put on one zero, their energies agreed within 0.13 meV per atom in nine of ten, but about one magnetic run in fifty ended in another state."}, "notes": ["A learned potential took the relaxation's first steps, and DFT finished it. No distortion of lower symmetry was looked for, except any that an order of spins or orbitals brings, so the crystal may be unstable against one.", "The hull is built from a list of measured and predicted phases of these elements, in the same method. Most of those were relaxed by a learned potential and then loosely by DFT, which in a few left the potential's cell as it was.", "In our tests the cohesive energies of 22 transition metals missed by 0.4 eV per atom on average, and a compound carries its elements' errors in proportion.", "The states at the Fermi level are averaged over about 0.1 eV.", "The formation energy is relative to bcc V and black As (not its usual form)."], "values": {"formation_energy_eV_per_atom": -0.511, "energy_above_hull_meV_per_atom": 147, "cohesive_energy_eV_per_atom": 4.28, "band_gap_eV": 0.0, "states_at_fermi_level_per_eV_per_atom": 0.3, "unenhanced_sommerfeld_coefficient_mJ_per_K2_per_mol_of_atoms": 0.71, "density_g_per_cm3": 6.97, "volume_Å3_per_atom": 14.99, "magnetic_order": "none", "dimensions_of_bonding": 3, "is_polar": false, "nearest_neighbours_Å": {"V–As": 2.49}, "neighbours": {"V": "6 As at 2.49 Å and 8 V (6 at 3.25 and 2 at 3.28 Å) [VAs₆ trigonal prism]", "As": "6 V at 2.49 Å"}, "lowest_mixture_of_other_formulas": [{"formula": "V4As3", "space_group": "C2/m", "share_of_atoms": 0.7, "formation_energy_eV_per_atom": -0.629, "structure_is_from": "the Materials Project"}, {"formula": "VAs2", "space_group": "C2/m", "share_of_atoms": 0.3, "formation_energy_eV_per_atom": -0.431, "structure_is_from": "the Materials Project"}], "energy_above_that_mixture_meV_per_atom": 59}, "measured": ["Measured on VAs (Pnma): band gap 0 eV (metallic, no gap).", "Measured on VAs (Pnma): density 6.28 g/cm³."], "structure": {"cell": {"a": 3.249, "c": 3.278}, "sites": [["V", "1a", 0, 0, 0], ["As", "1d", "1/3", "2/3", 0.5]], "relaxed_in": "r²SCAN", "before_relaxation": {"source": "a calculated one from the Open Quantum Materials Database", "space_group": "P-6m2", "cell": {"a": 3.242, "c": 3.326}, "sites": [["V", "1a", 0, 0, 0], ["As", "1d", "1/3", "2/3", 0.5]]}}, "notes_on_the_results": {"notes": ["Through its 6 As, V shares faces with 2 V, edges with 6 V, and corners with 12 V (V–As–V 136°).", "The crystal lies 147 meV per atom above another structure of this formula, one from the Materials Project in space group Cmcm. That structure has a formation energy of −0.658 eV per atom and 16.4 Å³ per atom, and is listed with 8 atoms in its primitive cell. On its own mesh of k-points, that structure's gap is zero in r²SCAN (a full calculation may find another magnetic order, and a gap that differs by about 1 eV).", "No lower state came from starting with parallel or opposed spins."]}, "run_times": {"relaxation_and_ground_state": ["The learned potential PET-OMat, first guess at the structure, which DFT may not use (2 atoms): 8 s on 4 vCPUs (Intel Xeon).", "r²SCAN single point, 11 runs: from 5 s (2 atoms, 13×13×13 k-mesh, light settings) to 18 s (4 atoms, 1,372 k-points, spin-polarised, light settings) on 4 vCPUs (Intel Xeon), summing to 1.8 min.", "r²SCAN relaxation, 2 runs (2 atoms): 16 s (3,840 k-points, 5 steps) and 26 s (20×20×20 k-mesh, 4 steps) on 4 vCPUs (Intel Xeon).", "r²SCAN single point with band energies (2 atoms, 12×12×12 k-mesh, bands at 492 k-points): 16 s on 4 vCPUs (Intel Xeon).", "Together these used 12 vCPU-minutes."]}}